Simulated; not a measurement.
{"formula": "TiV2Pt", "space_group": "Ama2", "property": "magnetic moments under pressure", "method": {"name": "r²SCAN, from cells of slightly less and more volume with the shape and atoms relaxed, at 0 K", "program": "dft", "known_error": "In our tests of r²SCAN on three strongly magnetic metals, the net moment's fall with pressure was within 12% of the measured one in two of them, but three times too small in YFe₂, and in 29 crystals whose d ln m/d ln V was 1 or more, another meta-GGA found no magnetic order in half, and typically differed by a factor of two in the rest."}, "notes": ["The values leave out spin–orbit coupling."], "caution": "The crystal's structure or ground state is in some doubt; see the notes after the results.", "structure": {"cell": {"a": 4.842, "b": 6.9, "c": 6.892}, "sites": [["Ti", "4b", 0.25, 0.127, 0], ["V", "4a", 0, 0, 0.3777], ["V", "4b", 0.25, 0.3764, 0.2485], ["Pt", "4b", 0.25, 0.2508, 0.6252]], "relaxed_in": "r²SCAN", "starting_structure": "a calculated one from the Open Quantum Materials Database"}, "values": {"log_moment_slope_with_log_volume": 14.9, "hydrostatic_bulk_modulus_GPa": 190}, "ground_state": {"method": "r²SCAN", "program": "dft", "energy_above_hull_meV_per_atom": 7, "magnetic_order": "antiferromagnetic", "kind_of_order_is_decided_in_this_method": false}, "notes_on_the_results": {"notes": ["With 2% less and more volume (steps of 0.02 in ln V), and the shape and atoms relaxed, in the same magnetic order, the pressure changes by +3.94 and −3.67 GPa, which is a bulk modulus of 190 GPa. Each 1% of volume changes a by 0.24%, b by 0.38% and c by 0.38%.", "The integral of the spin density's size, which is 0.25 μB per atom, changes by −36.58% when squeezed and by +22.86% when stretched, so d ln m/d ln V is 14.86.", "The remaining notes are on the crystal's structure and ground state.", "The magnetic order is undecided, since the lowest states are too close to rank with confidence. DFT often gives a metal weak moments that the real one lacks, so this one's may not be real."]}, "run_times": {"this_property": ["r²SCAN relaxation in a fixed cell, 7 runs (16 atoms, 350 k-points, spin-polarised): from 38 s (1 step) to 86 s (3 steps) on 16 vCPUs (AMD EPYC), summing to 8.3 min."]}}